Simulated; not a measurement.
{"formula": "KCdCl3", "space_group": "Pnma", "property": "refractive index and optical absorption", "method": {"name": "r²SCAN+rVV10 by independent particles, moved to HSE06's gap, without excitons, local fields, phonons or spin–orbit coupling", "program": "dft", "known_error": "In our tests on 54 crystals with direct gaps over 1.2 eV, it missed the refractive index measured below the gap by 3% on average, while Abbe numbers were about a quarter too high, and absorption near the edge was often only half the measured."}, "notes": ["The onsets rest on HSE06's gap, which is too narrow in such halides, and leave out excitons, which lower a real edge and so take back part of that error. In our tests on five, that gap lay from 1.5 eV under the measured edge of absorption to 0.3 above it.", "The remaining notes are on the crystal's structure and ground state.", "The gap of a halide in r²SCAN+rVV10 is typically 25 to 35% too narrow, by our tests."], "values": {"refractive_index_at_long_wavelengths": 1.76, "electronic_permittivity": 3.1, "refractive_index_at_589_nm": 1.79, "refractive_index_at_589_nm_by_polarisation": {"along a": 1.78, "along b": 1.8, "along c": 1.79}, "birefringence_at_long_wavelengths": 0.019, "birefringence_at_589_nm": 0.02, "abbe_number": 40, "onset_of_direct_absorption_at_1_per_μm_eV": 5.26, "onset_above_band_gap_eV": 0.19, "onset_of_direct_absorption_at_10_per_μm_eV": 5.92, "direct_absorption_at_589_nm_per_μm": 0, "efficiency_of_an_ideal_solar_cell_0.5_μm_thick_by_direct_absorption_percent": 0.0}, "measured": ["Measured: refractive index 1.708 (powder, at 589 nm, middle principal value, grain immersion in white light).", "Measured: refractive index 1.7 (powder, at 589 nm, least principal value, grain immersion in white light)."], "structure": {"cell": {"a": 8.687, "b": 3.985, "c": 14.473}, "sites": [["K", "4c", 0.0766, 0.25, 0.1771], ["Cd", "4c", 0.3282, 0.25, 0.9441], ["Cl", "4c", 0.2034, 0.25, 0.7873], ["Cl", "4c", 0.3372, 0.25, 0.5104], ["Cl", "4c", 0.4776, 0.25, 0.1043]], "relaxed_in": "r²SCAN+rVV10", "starting_structure": "a calculated one from the Materials Project"}, "ground_state": {"method": "r²SCAN+rVV10", "program": "dft", "energy_above_hull_meV_per_atom": 0, "magnetic_order": "none"}, "notes_on_the_results": {"notes": ["Every transition is moved up by 0.80 eV, which makes the least direct gap 5.23 eV, as in HSE06. The band gap in HSE06 is 5.07 eV, and without phonons nothing is absorbed between the two.", "The transition across r²SCAN+rVV10's least direct gap, at Γ, is allowed: its Kane energy 2|p|²/m is 2.06 eV, as a mean over polarisations (6.2 along a, 0.00 along b and 0.00 along c). Another strong transition lies only 0.04 eV higher, and isn't counted.", "Some polarisation reaches 1 per μm at 5.23 eV, and at 5.52 eV all of them do, a spread of 0.29 eV. By axis, it is first reached at 5.23 eV along a, 5.30 eV along b and 5.52 eV along c.", "Up to 12 eV, the mean ε₂, smoothed, has peaks of 1.9 at 6.9 eV and 5.2 at 8.7 eV."]}, "run_times": {"this_property": ["HSE06 single point with band energies (20 atoms, 18 k-points, bands at 7 k-points): 41 s on 16 vCPUs (AMD EPYC).", "r²SCAN+rVV10 single point with independent-particle optics, 2 runs (20 atoms, 36 k-points): 39 s (1 k-point for the optics, 46 empty bands) and 11 min (91 empty bands) on 4 vCPUs (AMD EPYC).", "Together these used 59 vCPU-minutes."]}}